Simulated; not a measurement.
{"formula": "VSb2Se4", "space_group": "C2/m", "property": "band gap and magnetic moments under pressure", "method": {"name": "r²SCAN+rVV10, from cells of slightly less and more volume with the shape and atoms relaxed, at 0 K", "program": "dft", "known_error": "In our tests of r²SCAN on nine mostly stiff crystals without moments, the gap's dE/d ln V was on average 1.0 eV from the measured one and its dE/dP 7 meV per GPa, though a soft crystal's error per GPa can be many times that, and those tests say nothing of a magnet's slopes."}, "notes": ["Its molecules, chains or layers are only weakly bound to one another, so the modulus, and any slope per GPa, is rough.", "The slopes leave out spin–orbit coupling, which can change them.", "The remaining notes are on the crystal's structure and ground state.", "Without a U, the gap in r²SCAN+rVV10 of a compound with moments on an open d shell can be several times too narrow.", "r²SCAN+rVV10 can choose the wrong magnetic order, or give one to a crystal that really has none."], "structure": {"cell": {"a": 13.001, "b": 3.927, "c": 15.703, "beta": 114.04}, "sites": [["V", "2a", 0, 0, 0], ["V", "2c", 0, 0, 0.5], ["Sb", "4i", 0.2313, 0, 0.3738], ["Sb", "4i", 0.3569, 0, 0.1335], ["Se", "4i", 0.0122, 0, 0.1703], ["Se", "4i", 0.1593, 0, 0.6738], ["Se", "4i", 0.3493, 0, 0.9637], ["Se", "4i", 0.3926, 0, 0.5427]], "relaxed_in": "r²SCAN+rVV10", "starting_structure": "a guess, made by putting other elements into another crystal's structure, and relaxing or resizing it with learned potentials"}, "values": {"gap_slope_with_pressure_meV_per_GPa": -82.6, "gap_slope_with_log_volume_eV": 1.82, "least_direct_gap_slope_with_log_volume_eV": 2.06, "log_moment_slope_with_log_volume": 0.13, "hydrostatic_bulk_modulus_GPa": 22.1}, "ground_state": {"method": "r²SCAN+rVV10", "program": "dft", "energy_above_hull_meV_per_atom": 43, "band_gap_eV": 0.37, "band_gap_with_spin_orbit_eV": 0.35, "magnetic_order": "ferromagnetic"}, "notes_on_the_results": {"notes": ["With 1% less and more volume (steps of 0.01 in ln V), and the shape and atoms relaxed, in the same magnetic order, the pressure changes by +0.23 and −0.21 GPa, which is a bulk modulus of 22.1 GPa. Each 1% of volume changes a by 0.13%, b by 0.05% and c by 0.67%, and the angles too.", "The r²SCAN+rVV10 gap changes by −17 meV when squeezed and by +19 meV when stretched, so dE/d ln V is 1.82 eV and dE/dP is −82.6 meV per GPa.", "The least direct gap changes by −20 meV when squeezed and by +21 meV when stretched, so its dE/d ln V is 2.06 eV and its dE/dP is −93.5 meV per GPa.", "The integral of the spin density's size, which is 0.48 μB per atom, changes by −0.13% when squeezed and by +0.13% when stretched, so d ln m/d ln V is 0.13. The net moment doesn't change."]}, "run_times": {"this_property": ["r²SCAN+rVV10 relaxation in a fixed cell, 7 runs (14 atoms, 120 k-points, spin-polarised): from 16 s (1 step) to 98 s (5 steps) on 16 vCPUs, summing to 7.7 min.", "r²SCAN+rVV10 single point with band energies, 3 runs (14 atoms, 120 k-points, bands at 41 k-points, spin-polarised): 24 to 51 s each on 16 vCPUs, summing to 1.7 min.", "Together these used 2.5 vCPU-hours."]}}